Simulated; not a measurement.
{"formula": "TiW", "space_group": "Pmmn", "property": "orbital make-up of the electronic states", "method": {"name": "r²SCAN, with Löwdin's projections of the states", "program": "our DFT code", "known_error": "In our tests on 61 crystals, our DFT code and VASP agreed within 0.05 eV on a centre and 1 point on a share nine times in ten, but another choice of orbitals often changes a share by 10 to 60% of itself, and typically moves a centre by 0.1 eV, or by 0.3 for an early metal's d and 0.7 for a metal's p."}, "notes": ["Our DFT code projects the states on free atoms' orbitals, made orthogonal by Löwdin's method, and our own script averages over energy, so counts and shares are approximate.", "A shell's centre is the mean energy of the middle 80% of its filled states, over all its element's atoms, and its marks are the means around their 10% and 90% points. Its count includes its share of the bonds, so a formally empty shell has one too.", "Energies are from the Fermi level, and states are counted down to −17 eV. A shell may have gaps between its marks, so its centre is a mean and needn't be a level. Weight in a distant band can pull a mark far out, and the centre too.", "Densities of states are of both spins, and are converged to about 5%, except beside narrow peaks and in dips. Those at the Fermi level are averaged over about 0.1 eV, so beside a steep edge they take in its tail.", "The rest of the states lies in shells that aren't named, such as most elements' outer s, or in no orbital, as between the atoms. Most metals' empty p shells aren't projected on, so their neighbours' counts and shares take in part of that weight.", "These states are calculated without spin–orbit coupling, which would split W 5d."], "values": {"filled_shells": {"Ti 3d": {"electrons_per_atom": 2.9, "centre_eV": -1.39, "lower_mark_eV": -3.5, "upper_mark_eV": -0.2}, "W 5d": {"electrons_per_atom": 5.1, "centre_eV": -2.17, "lower_mark_eV": -4.0, "upper_mark_eV": -0.6}}, "states_at_the_fermi_level_per_eV_per_atom": 1.01, "mean_states_per_eV_per_atom_in_ranges_from_the_fermi_level": {"−1.5 to 0 eV": 1.25, "−0.3 to 0 eV": 1.22, "0 to 0.3 eV": 0.98, "0 to 1.5 eV": 0.69}, "shares_at_the_fermi_level_percent": {"Ti 3d": 57, "W 5d": 27, "the rest": 16}, "states_at_the_fermi_level_per_eV_per_atom_of_its_element": {"Ti 3d": 1.16, "W 5d": 0.54}}, "structure": {"origin_choice": 2, "cell": {"a": 4.503, "b": 6.365, "c": 9.03}, "sites": [["Ti", "2a", 0.25, 0.25, 0.1197], ["Ti", "2a", 0.25, 0.25, 0.6436], ["Ti", "4e", 0.25, 0.0017, 0.3816], ["W", "2b", 0.25, 0.75, 0.1205], ["W", "2b", 0.25, 0.75, 0.6386], ["W", "4e", 0.25, 0.5015, 0.8744]], "relaxed_in": "r²SCAN", "starting_structure": "a calculated one from the Open Quantum Materials Database"}, "ground_state": {"method": "r²SCAN", "program": "our DFT code", "energy_above_hull_meV_per_atom": 46, "magnetic_order": "none"}, "notes_on_the_results": {"notes": ["Within 1.5 eV of the Fermi level the density of states, per eV and atom and averaged over about 0.1 eV, is highest (1.51) at −0.45 eV. Within 1.5 eV of the Fermi level it is lowest (0.36) at +1.15 eV."]}, "run_times": {"this_property": ["Our DFT code, r²SCAN single point with density of states (16 atoms, 192 k-points, 1,320-point k-mesh for the density of states): 45 s on 16 vCPUs (AMD EPYC)."]}}